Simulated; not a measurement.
{"formula": "Ta7Mo5", "space_group": "Cmmm", "property": "Bader charges", "method": {"name": "r²SCAN, with Bader's analysis of the density", "program": "our DFT code", "known_error": "In our tests on over 100 crystals, our DFT code's and VASP's mean charges of an element differed by 0.01 e in the median, and by about 0.3 e at most, in perchlorates, where our DFT code's match a calculation with all the electrons."}, "notes": ["Sites are numbered by element in the order of the structure's list, and are given only where an element's atoms differ by 0.05 e or more.", "A Bader charge is not an oxidation state: in a salt it's usually smaller, and in an alloy it also counts how the atoms share the space.", "Our own script averages the atoms' charges, and gives any maximum of the density on a bond between two like atoms of a non-metal or metalloid to those atoms.", "Electrons between the atoms, as in an electride, count as an atom's unless the density has a maximum there.", "The values leave out spin–orbit coupling."], "values": {"mean_charges_e": {"Ta": 0.26, "Mo": -0.37}, "charges_of_unlike_sites_e": {"Ta1": 0.02, "Ta2": 0.31, "Ta3": 0.3, "Mo1": -0.57, "Mo2": -0.31, "Mo3": -0.32}, "mean_basin_volumes_Å3": {"Ta": 16.7, "Mo": 17.2}}, "structure": {"cell": {"a": 6.486, "b": 19.466, "c": 3.214}, "sites": [["Ta", "2a", 0, 0, 0], ["Ta", "4i", 0, 0.1701, 0], ["Ta", "8q", 0.2399, 0.4162, 0.5], ["Mo", "2b", 0.5, 0, 0], ["Mo", "4f", 0.25, 0.25, 0.5], ["Mo", "4i", 0, 0.3303, 0]], "relaxed_in": "r²SCAN", "starting_structure": "a calculated one from the Alexandria database"}, "ground_state": {"method": "r²SCAN", "program": "our DFT code", "energy_above_hull_meV_per_atom": 59, "magnetic_order": "none"}, "run_times": {"this_property": ["Our DFT code, r²SCAN single point with Bader charges (12 atoms, 432 k-points): 1.8 min on 4 vCPUs (Intel Xeon)."]}}